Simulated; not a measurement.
{"formula": "C12H12N4", "space_group": "C2/c", "property": "band gap", "method": {"name": "HSE06, without phonons or spin–orbit coupling, but for the values that name the coupling", "program": "dft", "known_error": ""}, "notes": ["Coordinates of k are in the reciprocal axes of the conventional cell."], "structure": {"cell": {"a": 22.104, "b": 5.761, "c": 8.047, "beta": 105.94}, "sites": [["C", "8f", 0.0726, 0.1416, 0.0843], ["C", "8f", 0.0981, 0.356, 0.0478], ["C", "8f", 0.1087, -0.0044, 0.2135], ["C", "8f", 0.1594, 0.416, 0.1429], ["C", "8f", 0.1688, 0.0588, 0.3069], ["C", "8f", 0.1938, 0.2706, 0.2706], ["H", "8f", 0.0172, 0.4642, 0.8816], ["H", "8f", 0.0773, 0.3369, 0.4184], ["H", "8f", 0.0882, 0.1672, 0.7382], ["H", "8f", 0.1786, 0.4197, 0.6161], ["H", "8f", 0.1961, 0.0552, 0.9071], ["H", "8f", 0.2407, 0.3236, 0.3432], ["N", "8f", 0.0117, 0.0958, 0.9849], ["N", "8f", 0.0639, 0.4956, 0.9192]], "relaxed_in": "r²SCAN+rVV10", "starting_structure": "a measured one from the Crystallography Open Database"}, "values": {"band_gap_eV": 1.88, "gap_type": "direct", "valence_top_at": "zone-boundary point k = (1, 0, 0)", "conduction_bottom_at": "zone-boundary point k = (1, 0, 0)", "least_direct_gap_eV": 1.88, "band_gap_with_spin_orbit_eV": 1.88}, "ground_state": {"method": "r²SCAN+rVV10", "program": "dft", "energy_above_hull_meV_per_atom": 211, "band_gap_eV": 1.26, "magnetic_order": "none"}, "notes_on_the_results": {"notes": ["The conduction bands are as low at Γ, to within 0.01 eV.", "Spin–orbit coupling doesn't change the gap in r²SCAN on this structure, and so is taken not to change HSE06's."]}, "run_times": {"this_property": ["HSE06 single point with band energies (56 atoms, 36 k-points, bands at 3 k-points): 13 s on 32 vCPUs (AMD EPYC).", "r²SCAN single point, 2 runs (56 atoms): 6 s (20 k-points) and 13 s (100 k-points) on 16 vCPUs.", "r²SCAN single point with band energies, 2 runs (56 atoms, 20 k-points): 9 s (bands at 74 k-points) and 9 s (bands at 22 k-points) on 16 vCPUs.", "r²SCAN+SOC single point with band energies (56 atoms, 20 k-points, with a search for the band edges over many further k-points): 11 s on 16 vCPUs (AMD EPYC).", "Together these used 20 vCPU-minutes.", "Of these, the runs added for a study of the band edges with spin–orbit coupling (methods run: r²SCAN, r²SCAN+SOC) used 13 vCPU-minutes.", "A calculation may also rest on runs that weren't added for it."]}}